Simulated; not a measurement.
{"formula": "Y7PdS5", "space_group": "Cmcm", "property": "orbital make-up of the electronic states", "method": {"name": "r²SCAN, with Löwdin's projections of the states", "program": "our DFT code", "known_error": "In our tests on 61 crystals, our DFT code and VASP agreed within 0.05 eV on a centre and 1 point on a share nine times in ten, but another choice of orbitals often changes a share by 10 to 60% of itself, and typically moves a centre by 0.1 eV, or by 0.3 for an early metal's d and 0.7 for a metal's p."}, "notes": ["Our DFT code projects the states on free atoms' orbitals, made orthogonal by Löwdin's method, and our own script averages over energy, so counts and shares are approximate.", "A shell's centre is the mean energy of the middle 80% of its filled states, over all its element's atoms, and its marks are the means around their 10% and 90% points. Its count includes its share of the bonds, so a formally empty shell has one too.", "Energies are from the Fermi level, and states are counted down to −12 eV, or −17 for Y 4d and S 3p. A shell may have gaps between its marks, so its centre is a mean and needn't be a level. Weight in a distant band can pull a mark far out, and the centre too.", "Densities of states are of both spins, and are converged to about 5%, except beside narrow peaks and in dips. Those at the Fermi level are averaged over about 0.1 eV, so beside a steep edge they take in its tail.", "The rest of the states lies in shells that aren't named, such as most elements' outer s, or in no orbital, as between the atoms. Most metals' empty p shells aren't projected on, so their neighbours' counts and shares take in part of that weight.", "The d shell of Y is wide enough to take in part of the neighbours' states, so its weight in the filled states and at the Fermi level can be too high."], "structure": {"cell": {"a": 3.863, "b": 12.893, "c": 23.598}, "sites": [["Y", "4c", 0, 0.465, 0.25], ["Y", "8f", 0, 0.09, 0.6103], ["Y", "8f", 0, 0.1905, 0.1774], ["Y", "8f", 0, 0.3623, 0.5367], ["Pd", "4c", 0, 0.8004, 0.25], ["S", "4a", 0, 0, 0], ["S", "8f", 0, 0.2754, 0.0704], ["S", "8f", 0, 0.4505, 0.6408]], "relaxed_in": "r²SCAN", "starting_structure": "a calculated one from the Alexandria database"}, "values": {"filled_shells": {"Y 4d": {"electrons_per_atom": 2.1, "centre_eV": null, "lower_mark_eV": null, "upper_mark_eV": -0.3}, "Pd 4d": {"electrons_per_atom": 9.2, "centre_eV": -3.3, "lower_mark_eV": -3.6, "upper_mark_eV": -3.1}, "S 3p": {"electrons_per_atom": 4.6, "centre_eV": -5.44, "lower_mark_eV": -6.5, "upper_mark_eV": -4.5}}, "states_at_the_fermi_level_per_eV_per_atom": 0.44, "mean_states_per_eV_per_atom_in_ranges_from_the_fermi_level": {"−1.5 to 0 eV": 0.44, "−0.3 to 0 eV": 0.43, "0 to 0.3 eV": 0.51, "0 to 1.5 eV": 0.58}, "shares_at_the_fermi_level_percent": {"Y 4d": 79, "S 3p": 6, "Pd 4d": 3, "the rest": 12}, "states_at_the_fermi_level_per_eV_per_atom_of_its_element": {"Y 4d": 0.65, "Pd 4d": 0.16, "S 3p": 0.068}}, "ground_state": {"method": "r²SCAN", "program": "our DFT code", "energy_above_hull_meV_per_atom": 1, "magnetic_order": "none"}, "notes_on_the_results": {"notes": ["Part of Y 4d lies far down, among the s bands, which pull its lower mark down to −9.7 eV, and can pull its centre too, which comes out at −3.17 eV, so neither is given as a value.", "Within 1.5 eV of the Fermi level the density of states, per eV and atom and averaged over about 0.1 eV, is highest (0.78) at the upper end of that range. Within 1.5 eV of the Fermi level it is lowest (0.18) at the lower end of that range."]}, "run_times": {"this_property": ["Our DFT code, r²SCAN single point with density of states (26 atoms, 300 k-points, 972-point k-mesh for the density of states): 89 s on 16 vCPUs (AMD EPYC)."]}}